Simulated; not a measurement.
{"formula": "KNaHfF6", "space_group": "P-31c", "property": "electric field gradients and quadrupole couplings", "method": {"name": "r²SCAN", "program": "dft", "known_error": "In our tests on 74 crystals, 83 quadrupole couplings of various elements lay typically 10% from the measured ones, and within 25% four times in five, though small ones can be far off."}, "notes": ["The gradients are for atoms at rest. Vzz is the tensor's principal value of largest size. A coupling is the size of eQVzz/h, for the isotope's tabulated quadrupole moment Q (Stone, IAEA, INDC(NDS)-0833, 2021).", "Spin–orbit coupling is left out, which can move the gradients at and beside Hf. In our tests it moved some heavy elements' by next to nothing, and Bi's in Bi₂Se₃ by over half.", "The remaining notes are on the crystal's structure and ground state.", "The gap of a halide in r²SCAN is typically 25 to 35% too narrow, by our tests."], "structure": {"cell": {"a": 5.802, "c": 10.767}, "sites": [["K", "2b", 0, 0, 0], ["Na", "2c", "1/3", "2/3", 0.25], ["Hf", "2d", "2/3", "1/3", 0.25], ["F", "12i", 0.0369, 0.3898, 0.6464]], "relaxed_in": "r²SCAN", "starting_structure": "a calculated one from the Alexandria database"}, "values": {"sites": {"K": {"Vzz_1e21_V_per_m2": 0.011, "asymmetry": 0.0, "isotope": "39K", "quadrupole_coupling_size_MHz": 0.016, "highest_NQR_line_MHz": 0.008}, "Na": {"Vzz_1e21_V_per_m2": 0.44, "asymmetry": 0.0, "Vzz_axis": "along c", "isotope": "23Na", "quadrupole_coupling_size_MHz": 1.1, "highest_NQR_line_MHz": 0.549}, "Hf": {"Vzz_1e21_V_per_m2": 7.54, "asymmetry": 0.0, "isotope": "177Hf", "quadrupole_coupling_size_MHz": 614, "highest_NQR_line_MHz": 132}, "F": {"Vzz_1e21_V_per_m2": 2.69, "asymmetry": 0.2}}}, "ground_state": {"method": "r²SCAN", "program": "dft", "energy_above_hull_meV_per_atom": 32, "magnetic_order": "none"}, "run_times": {"this_property": ["r²SCAN single point with electric field gradients (18 atoms, 150 k-points): 38 s on 4 vCPUs (Intel Xeon)."]}}